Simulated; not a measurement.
{"material": "Re(0001) on MoSi₂(001) (molybdenum disilicide structure)", "family": "metal films on silicides and a germanide", "design": {"metal": "Re(0001)", "substrate": "MoSi2(001)"}, "interface": "Re(0001) on MoSi₂(001) (molybdenum disilicide structure)", "metal_structure": "hcp", "model": "A clean film on a clean face, at 0 K. It is strained to a common cell with at least six of its atoms to a layer, and never to a smaller one or a multiple of that, even where the two lattices match, so it usually meets the face at many different sites. The work of adhesion is the work to part them, or twice the metal's surface energy if that is less. The contact angle follows from it by the Young–Dupré equation.", "method": "r²SCAN+rVV10 with PAW at 450 eV, in the DFT code. The learned potential PET-MAD searched for the face's reconstruction and the film's placing, and DFT relaxed the lowest that it found, with the ceramic's lower half held and the film's outer layers rigid. There is no dipole correction. Each material's crystal and surface energy, and an insulator's band edges, were calculated once beforehand, and aren't among this design's timed runs.", "check_against_measurements": {"summary": "No measurement of wetting was found for these crystals, so the values are unchecked. On insulating oxides and halides, the same method's changes were 0.73 J/m² off, against 0.84 for predicting none.", "properties": {}}, "work_of_adhesion_J_per_m2": 4.8, "work_to_part_J_per_m2": 4.8, "work_to_part_before_sides_relax_J_per_m2": 5.26, "work_to_part_by_PET_MAD_J_per_m2": 3.96, "contact_angle_degrees": 60, "metal_surface_energy_J_per_m2": 3.21, "ceramic_surface_energy_mean_of_both_faces_J_per_m2": 2.74, "first_layer_above_highest_ceramic_atom_angstrom": 1.93, "first_layer_to_nearest_ceramic_atom": {"Re–Si": {"least_angstrom": 2.38, "mean_angstrom": 2.41}, "Re–Mo": {"least_angstrom": 3.3, "mean_angstrom": 3.38}}, "in_the_top_angstrom_of_a_cell_of_the_bare_face": "1 Si", "area_angstrom2": 71.5, "film_principal_strains": [0.0452, -0.0517], "angle_as_laid_between_film_shortest_in_plane_bond_and_face_shortest_repeat_degrees": 12.5, "k_mesh": [6, 2, 1], "crystals": ["MoSi₂ is indexed in I4/mmm, with a = 3.197 Å, c = 7.811 Å, as DFT relaxed it. It started from the Crystallography Open Database's entry 1010282, which PET-MAD relaxed first."], "structure_relaxed_by_PET_MAD": {"cell_angstrom": [[3.197, 3.197, 0.0], [-12.787, 9.59, 0.0], [0.0, 0.0, 29.827]], "elements": ["Si", "Si", "Si", "Si", "Si", "Si", "Si", "Mo", "Mo", "Mo", "Mo", "Mo", "Mo", "Mo", "Si", "Si", "Si", "Si", "Si", "Si", "Si", "Si", "Si", "Si", "Si", "Si", "Si", "Si", "Mo", "Mo", "Mo", "Mo", "Mo", "Mo", "Mo", "Si", "Si", "Si", "Si", "Si", "Si", "Si", "Si", "Si", "Si", "Si", "Si", "Si", "Si", "Mo", "Mo", "Mo", "Mo", "Mo", "Mo", "Mo", "Si", "Si", "Si", "Si", "Si", "Si", "Si", "Re", "Re", "Re", "Re", "Re", "Re", "Re", "Re", "Re", "Re", "Re", "Re", "Re", "Re", "Re", "Re", "Re", "Re", "Re", "Re", "Re", "Re", "Re", "Re", "Re", "Re", "Re", "Re", "Re", "Re", "Re", "Re", "Re", "Re", "Re", "Re", "Re", "Re", "Re", "Re", "Re", "Re", "Re", "Re"], "positions_angstrom": [[-7.992, 11.189, 5.5], [-4.795, 7.992, 5.5], [-7.992, 7.992, 5.5], [-1.598, 4.795, 5.5], [-4.795, 4.795, 5.5], [1.598, 1.599, 5.5], [-1.598, 1.599, 5.5], [-9.59, 9.59, 6.724], [-6.393, 6.394, 6.724], [-6.393, 9.59, 6.724], [-3.197, 3.197, 6.724], [-3.197, 6.394, 6.724], [0.0, 0.0, 6.724], [0.0, 3.197, 6.724], [-7.992, 11.189, 8.0], [-4.795, 7.992, 8.0], [-7.992, 7.992, 8.0], [-1.598, 4.795, 8.0], [-4.795, 4.795, 8.0], [1.599, 1.599, 8.0], [-1.598, 1.599, 8.0], [-9.59, 9.59, 9.302], [-6.393, 6.394, 9.302], [-6.393, 9.59, 9.302], [-3.196, 3.197, 9.302], [-3.196, 6.394, 9.302], [0.0, 0.0, 9.302], [0.0, 3.197, 9.302], [-7.992, 11.189, 10.603], [-4.795, 7.992, 10.603], [-7.992, 7.992, 10.603], [-1.598, 4.795, 10.603], [-4.795, 4.795, 10.603], [1.598, 1.598, 10.603], [-1.598, 1.598, 10.603], [-9.59, 9.597, 11.886], [-6.396, 6.396, 11.891], [-6.388, 9.591, 11.886], [-3.198, 3.196, 11.9], [-3.199, 6.393, 11.89], [0.001, -0.002, 11.89], [-0.002, 3.195, 11.89], [-7.979, 11.18, 13.17], [-4.788, 7.994, 13.182], [-8.002, 8.005, 13.17], [-1.608, 4.786, 13.197], [-4.797, 4.796, 13.179], [1.598, 1.605, 13.181], [-1.599, 1.598, 13.179], [-9.598, 9.612, 14.471], [-6.412, 6.418, 14.475], [-6.372, 9.581, 14.471], [-3.207, 3.186, 14.545], [-3.198, 6.387, 14.471], [-12.763, 9.569, 14.472], [-0.007, 3.195, 14.471], [-7.939, 11.137, 15.668], [-4.734, 7.965, 15.705], [-8.044, 8.044, 15.667], [-1.619, 4.776, 15.713], [-4.861, 4.864, 15.659], [-11.216, 11.249, 15.705], [-1.526, 1.527, 15.66], [-5.955, 10.622, 17.731], [-7.891, 12.736, 17.491], [-9.872, 14.854, 17.664], [-12.051, 16.719, 17.802], [-13.916, 18.9, 17.662], [-3.249, 11.29, 17.49], [-5.361, 13.224, 17.731], [-7.215, 15.451, 17.754], [-9.414, 17.382, 17.533], [-14.586, 16.159, 17.533], [-16.516, 18.358, 17.755], [-4.393, 10.173, 19.833], [-6.443, 12.183, 19.878], [-8.428, 14.208, 19.818], [-10.469, 16.264, 19.833], [-12.509, 18.304, 19.832], [-14.564, 20.344, 19.818], [-3.803, 12.74, 19.877], [-5.812, 14.79, 19.834], [-11.089, 13.678, 19.825], [-13.109, 15.664, 19.923], [-15.094, 17.684, 19.826], [-5.902, 10.662, 22.102], [-7.936, 12.696, 22.102], [-9.971, 14.73, 22.102], [-12.005, 16.765, 22.102], [-14.039, 18.799, 22.102], [-3.287, 11.243, 22.102], [-5.321, 13.278, 22.102], [-7.355, 15.312, 22.102], [-9.39, 17.346, 22.102], [-14.62, 16.184, 22.102], [-16.655, 18.218, 22.102], [-4.352, 10.178, 24.327], [-6.387, 12.212, 24.327], [-8.421, 14.246, 24.327], [-10.455, 16.28, 24.327], [-12.489, 18.315, 24.327], [-14.524, 20.349, 24.327], [-3.771, 12.793, 24.327], [-5.805, 14.827, 24.327], [-11.036, 13.665, 24.327], [-13.071, 15.699, 24.327], [-15.105, 17.734, 24.327]]}, "structure_relaxed_by_DFT": {"cell_angstrom": [[3.197, 3.197, 0.0], [-12.787, 9.59, 0.0], [0.0, 0.0, 29.827]], "elements": ["Si", "Si", "Si", "Si", "Si", "Si", "Si", "Mo", "Mo", "Mo", "Mo", "Mo", "Mo", "Mo", "Si", "Si", "Si", "Si", "Si", "Si", "Si", "Si", "Si", "Si", "Si", "Si", "Si", "Si", "Mo", "Mo", "Mo", "Mo", "Mo", "Mo", "Mo", "Si", "Si", "Si", "Si", "Si", "Si", "Si", "Si", "Si", "Si", "Si", "Si", "Si", "Si", "Mo", "Mo", "Mo", "Mo", "Mo", "Mo", "Mo", "Si", "Si", "Si", "Si", "Si", "Si", "Si", "Re", "Re", "Re", "Re", "Re", "Re", "Re", "Re", "Re", "Re", "Re", "Re", "Re", "Re", "Re", "Re", "Re", "Re", "Re", "Re", "Re", "Re", "Re", "Re", "Re", "Re", "Re", "Re", "Re", "Re", "Re", "Re", "Re", "Re", "Re", "Re", "Re", "Re", "Re", "Re", "Re", "Re", "Re", "Re"], "positions_angstrom": [[-7.992, 11.189, 5.5], [-4.795, 7.992, 5.5], [-7.992, 7.992, 5.5], [-1.598, 4.795, 5.5], [-4.795, 4.795, 5.5], [1.598, 1.599, 5.5], [-1.598, 1.599, 5.5], [-9.59, 9.59, 6.724], [-6.393, 6.394, 6.724], [-6.393, 9.59, 6.724], [-3.197, 3.197, 6.724], [-3.197, 6.394, 6.724], [0.0, 0.0, 6.724], [0.0, 3.197, 6.724], [-7.992, 11.189, 8.0], [-4.795, 7.992, 8.0], [-7.992, 7.992, 8.0], [-1.598, 4.795, 8.0], [-4.795, 4.795, 8.0], [1.599, 1.599, 8.0], [-1.598, 1.599, 8.0], [-9.59, 9.59, 9.302], [-6.393, 6.394, 9.302], [-6.393, 9.59, 9.302], [-3.196, 3.197, 9.302], [-3.196, 6.394, 9.302], [0.0, 0.0, 9.302], [0.0, 3.197, 9.302], [-7.992, 11.189, 10.603], [-4.795, 7.992, 10.603], [-7.992, 7.992, 10.603], [-1.598, 4.795, 10.603], [-4.795, 4.795, 10.603], [1.598, 1.598, 10.603], [-1.598, 1.598, 10.603], [-9.597, 9.591, 11.893], [-6.393, 6.398, 11.893], [-6.392, 9.584, 11.893], [-3.2, 3.193, 11.91], [-3.197, 6.397, 11.898], [0.005, 0.0, 11.894], [0.004, 3.196, 11.898], [-7.987, 11.164, 13.194], [-4.783, 8.001, 13.2], [-8.016, 7.996, 13.194], [-1.614, 4.779, 13.226], [-4.792, 4.804, 13.209], [1.607, 1.61, 13.2], [-1.589, 1.601, 13.209], [-9.61, 9.598, 14.501], [-6.413, 6.426, 14.486], [-6.385, 9.571, 14.501], [-3.203, 3.19, 14.589], [-3.189, 6.399, 14.506], [-12.754, 9.571, 14.485], [0.005, 3.204, 14.506], [-7.972, 11.124, 15.675], [-4.732, 7.967, 15.712], [-8.057, 8.012, 15.675], [-1.625, 4.768, 15.731], [-4.861, 4.909, 15.681], [-11.214, 11.251, 15.712], [-1.484, 1.532, 15.682], [-5.953, 10.604, 17.755], [-7.902, 12.725, 17.452], [-9.894, 14.878, 17.725], [-12.065, 16.706, 17.844], [-13.893, 18.876, 17.723], [-3.258, 11.278, 17.451], [-5.38, 13.228, 17.756], [-7.203, 15.438, 17.769], [-9.42, 17.39, 17.495], [-14.579, 16.155, 17.495], [-16.53, 18.37, 17.77], [-4.422, 10.15, 19.825], [-6.472, 12.15, 19.849], [-8.463, 14.167, 19.813], [-10.498, 16.247, 19.842], [-12.524, 18.274, 19.841], [-14.604, 20.308, 19.813], [-3.834, 12.708, 19.848], [-5.834, 14.759, 19.824], [-11.123, 13.641, 19.819], [-13.136, 15.634, 19.87], [-15.13, 17.647, 19.82], [-5.897, 10.668, 22.091], [-7.932, 12.703, 22.091], [-9.966, 14.737, 22.091], [-12.0, 16.771, 22.091], [-14.034, 18.806, 22.091], [-3.282, 11.25, 22.091], [-5.316, 13.284, 22.091], [-7.35, 15.318, 22.091], [-9.384, 17.352, 22.091], [-14.616, 16.19, 22.091], [-16.65, 18.224, 22.091], [-4.347, 10.184, 24.316], [-6.382, 12.218, 24.316], [-8.416, 14.253, 24.316], [-10.45, 16.287, 24.316], [-12.484, 18.321, 24.316], [-14.519, 20.356, 24.316], [-3.766, 12.8, 24.316], [-5.8, 14.834, 24.316], [-11.031, 13.672, 24.316], [-13.066, 15.706, 24.316], [-15.1, 17.74, 24.316]]}, "run_times": ["search of a film's placings with PET-MAD (107 atoms): 70 s on 16 vCPUs (AMD EPYC).", "r²SCAN+rVV10 relaxation of a slab, 5 runs (44 to 107 atoms): 47 to 483 s each on 16 vCPUs (AMD EPYC, Intel Xeon)."]}